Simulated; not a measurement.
{"subject": "Segregation of W in place of Ti to the coincidence interface of C54 TiSi2(001) with Ta-terminated WC-type TaN(0001)", "series": ["Guests in place of Ti at the coincidence interface of C54 TiSi2(001) with Ta-terminated WC-type TaN(0001), in which the guest changes", "W in place of Ti at the interfaces of TiSi2 (C54), in which the other material or the faces that meet changes"], "method": "Plane-wave PAW r²SCAN, at a cutoff of 510 eV, with no spin–orbit coupling, zero-point energy or entropy. The periodic cell has 259 sites and one guest for every 1.38 nm² of the interface, 12.6 Å from its images. Its size is fixed, and its second interface, whose atoms are held, is 13.0 Å away across the TiSi2. The learned potential PET-MAD proposed forms at the interface from 63 starts. r²SCAN relaxed 11 of those forms, mostly the likeliest to be lowest. The perfect crystal, in a cell of 96 sites, was searched likewise. Throughout, the perfect crystal included, the guest replaces one Ti atom. It may prefer another sort of site, which isn't compared here. A guest beside a vacancy wasn't tried, and a large one may lie lower there. Nor was it tried on the sites of the TaN or inside that, where it may lie lower. Relaxations ran to 0.015 eV/Å, looser than the program's default, on 4 k-points with a Gaussian smearing of 0.25 eV. Each energy is a single point on 19 k-points, at a smearing of 0.15 eV, with a search for lower electronic states, extrapolated to no smearing. In those the program solves a few k-points and interpolates to the rest, which isn't its default, and the search's trials take a coarser mesh. The other cells' meshes are about as dense. The other methods are such single points on r²SCAN's lowest structures, scaled to their own volume of TiSi2: PBEsol (480 eV, lengths × 0.996) and RPBE (480 eV, lengths × 1.0114). Neighbours are an element's atoms up to 1.25 times as far as its nearest. A segregation energy is a form's energy less that of the guest's lowest form in the perfect crystal, so a negative one means that the interface binds it. Whether the guest would dissolve or precipitate isn't tested.", "known_errors": "In our tests on 6 cases at interfaces, twice the area moved the lowest segregation energy by 0.04 eV on average (8% of the mean size, and at most 0.11 eV), and the change in the work of separation by 0.07 eV on average (8% of the mean size, and at most 0.18 eV). Harder searches on other potentials found a form over 0.05 eV lower, in the bulk or at the interface, in none of 20 random cases, and on the faces in 4 of 20. None of those tests had a compound wire or SiO2. ", "lab_check": "Too few measurements could be compared to pass or fail our segregation energies at interfaces. Against the only one, a loosely measured enthalpy at Al's interface with Al₂O₃, r²SCAN bound the guest too weakly, by 57% of the measured size.", "clean_interface": {"method": "r²SCAN", "surface_cells_of_wire_and_partner": [7, 19], "angle_between_their_shortest_lattice_vectors_deg": 4.2, "wire_strain_percent": 0, "partner_principal_strains_percent": [-1.2, -1.8], "wire_thickness_A": 13.0, "partner_thickness_A": 11.1, "wire_atoms_in_a_full_layer": 21, "wire_atoms_added_at_the_interface": 0, "wires_outer_layers": [{"atoms": 21, "spacing_from_the_partners_first_layer_A": 2.35}], "pairs_across_the_interface": {"Si-N": {"shortest_A": 3.7}, "Si-Ta": {"shortest_A": 2.55, "within_3.37_A": {"pairs_per_nm2": 26.2, "mean_A": 2.8}}, "Ti-N": {"shortest_A": 3.95}, "Ti-Ta": {"shortest_A": 2.62, "within_3.96_A": {"pairs_per_nm2": 21.8, "mean_A": 3.23}}}, "work_of_separation_J_m2": 4.22, "work_of_parting_one_layer_within_the_wire_J_m2": 2.88, "found_by": "learned potentials' searches over translations and the number of the wire's formula units, with the lowest forms relaxed in r²SCAN. The orientation and termination were chosen, and the interface was kept sharp."}, "doubts": ["Some of these results are doubtful; see the notes after them."], "in_the_perfect_crystal": [{"form": "in place of Ti", "r²SCAN": {"site_without_the_guest": {"neighbours": "10 Si at a mean 2.67 Å and 4 Ti at a mean 3.19 Å", "Voronoi_volume_A3": 14.0}, "guest_to_neighbours_A": {"Si": [2.56, 2.56, 2.56, 2.56, 2.75, 2.75, 2.75, 2.75, 2.77, 2.78], "Ti": [3.19, 3.19, 3.19, 3.19]}, "guest_Voronoi_volume_A3": 14.1, "largest_move_of_the_host_A": 0.04, "guest_Bader_charge_e": 0.15}}], "at_the_interface": [{"form": "in place of Ti, 1.3 Å from the plane", "such_places_per_nm2": 0.73, "r²SCAN": {"site_without_the_guest": {"neighbours": "8 Si at a mean 2.72 Å, 2 Ta at a mean 2.88 Å and 2 Ti at a mean 3.12 Å", "Voronoi_volume_A3": 15.1}, "guest_to_neighbours_A": {"Si": [2.48, 2.55, 2.59, 2.63, 2.64, 2.69, 2.91], "Ta": [2.7, 3.07], "Ti": [3.06, 3.16]}, "guest_Voronoi_volume_A3": 14.9, "largest_move_of_the_host_A": 0.06, "guest_Bader_charge_e": -0.15, "segregation_energy_eV": -0.09}}, {"form": "in place of Ti, 3.4 Å from the plane", "such_places_per_nm2": 0.73, "r²SCAN": {"site_without_the_guest": {"neighbours": "10 Si at a mean 2.67 Å and 4 Ti at a mean 3.15 Å", "Voronoi_volume_A3": 14.0}, "guest_to_neighbours_A": {"Si": [2.44, 2.53, 2.54, 2.68, 2.68, 2.73, 2.75, 2.78, 2.78, 2.83], "Ti": [3.08, 3.12, 3.18, 3.2]}, "guest_Voronoi_volume_A3": 14.0, "largest_move_of_the_host_A": 0.04, "guest_Bader_charge_e": 0.12, "segregation_energy_eV": -0.07}}, {"form": "in place of Ti, 3.4 Å from the plane", "such_places_per_nm2": 0.73, "r²SCAN": {"site_without_the_guest": {"neighbours": "10 Si at a mean 2.66 Å and 4 Ti at a mean 3.25 Å", "Voronoi_volume_A3": 14.0}, "guest_to_neighbours_A": {"Si": [2.54, 2.54, 2.56, 2.57, 2.7, 2.7, 2.72, 2.73, 2.79, 2.8], "Ti": [3.17, 3.19, 3.3, 3.35]}, "guest_Voronoi_volume_A3": 14.1, "largest_move_of_the_host_A": 0.04, "guest_Bader_charge_e": 0.13, "segregation_energy_eV": -0.06}}, {"form": "in place of Ti, 3.4 Å from the plane (the tightest site)", "such_places_per_nm2": 0.73, "r²SCAN": {"site_without_the_guest": {"neighbours": "10 Si at a mean 2.67 Å and 4 Ti at a mean 3.17 Å", "Voronoi_volume_A3": 13.9}, "guest_to_neighbours_A": {"Si": [2.44, 2.53, 2.54, 2.64, 2.68, 2.73, 2.75, 2.78, 2.78, 2.85], "Ti": [3.1, 3.15, 3.18, 3.21]}, "guest_Voronoi_volume_A3": 14.0, "largest_move_of_the_host_A": 0.07, "guest_Bader_charge_e": 0.11, "segregation_energy_eV": -0.04}}, {"form": "in place of Ti, 1.3 Å from the plane", "such_places_per_nm2": 0.73, "r²SCAN": {"site_without_the_guest": {"neighbours": "8 Si at a mean 2.71 Å, 2 Ta at a mean 2.87 Å and 2 Ti at a mean 3.13 Å", "Voronoi_volume_A3": 15.1}, "guest_to_neighbours_A": {"Si": [2.48, 2.53, 2.62, 2.62, 2.63, 2.72, 2.9, 3.04], "Ta": [2.71, 3.07], "Ti": [3.05, 3.19]}, "guest_Voronoi_volume_A3": 14.9, "largest_move_of_the_host_A": 0.12, "guest_Bader_charge_e": -0.15, "segregation_energy_eV": -0.02}}, {"form": "in place of Ti, 1.3 Å from the plane", "such_places_per_nm2": 0.73, "r²SCAN": {"site_without_the_guest": {"neighbours": "8 Si at a mean 2.69 Å, 3 Ta at a mean 3.00 Å and 2 Ti at a mean 3.21 Å", "Voronoi_volume_A3": 14.9}, "guest_to_neighbours_A": {"Si": [2.49, 2.54, 2.54, 2.59, 2.65, 2.76, 2.77], "Ta": [2.83, 2.91, 3.28], "Ti": [3.06, 3.31]}, "guest_Voronoi_volume_A3": 14.8, "largest_move_of_the_host_A": 0.09, "guest_Bader_charge_e": -0.09, "segregation_energy_eV": -0.02}}, {"form": "in place of Ti, 1.2 Å from the plane (the roomiest site)", "such_places_per_nm2": 0.73, "r²SCAN": {"site_without_the_guest": {"neighbours": "8 Si at a mean 2.73 Å, 1 Ta at a mean 2.64 Å and 2 Ti at a mean 3.13 Å", "Voronoi_volume_A3": 15.4}, "guest_to_neighbours_A": {"Si": [2.49, 2.53, 2.62, 2.65, 2.78, 2.79, 2.85, 2.89], "Ta": [2.65], "Ti": [2.96, 3.23]}, "guest_Voronoi_volume_A3": 15.1, "largest_move_of_the_host_A": 0.11, "guest_Bader_charge_e": -0.07, "segregation_energy_eV": 0.1}}], "lowest_form": {"segregation_energy_eV": {"r²SCAN": -0.09, "PBEsol": -0.08, "RPBE": -0.11}, "agreement": "The methods agree on the sign. In r²SCAN, PBEsol and RPBE the interface binds the guest. They span 0.03 eV, or 27% of the largest."}, "cohesion": {"method": "The cell is parted between its two materials by 13 Å of vacuum, with a dipole correction, and relaxed. The change in the work of separation is the guest's energy on the faces less that in its lowest form at the interface (Rice and Wang's measure), so a positive one strengthens it and a negative one embrittles it. This is ideal brittle parting, with no plasticity, and it matters only as far as the guest gathers there. r²SCAN relaxed 13 of the potential's forms on the faces. The two materials stay joined at the cell's second interface.", "lab_check": "This sort missed its lab check, of the sign of a guest's effect on adhesion. With the guest in the lowest form that counted on either face, r²SCAN (in some cases r²SCAN+rVV10) had the right sign in 12 of 13 cases where it lowers a measured adhesion, and in 6 of 11 where it raises one (3 of 11 before we found values on oxides' faces unsound, and stopped counting them). With the guest kept on the wire's face those were 9 of 13 and 9 of 11. Most of the measurements are loose, and a bare face can be far more reactive than a real one.", "doubts": ["Some of these results are doubtful; see the notes after them."], "with_the_guest_on_the_face_of_the_wire": {"form": "in place of Ti, 2.3 Å beneath the outermost plane of the face of TiSi2", "r²SCAN": {"site_without_the_guest": {"neighbours": "10 Si at a mean 2.66 Å and 4 Ti at a mean 3.21 Å", "Voronoi_volume_A3": 14.0}, "guest_to_neighbours_A": {"Si": [2.53, 2.54, 2.56, 2.58, 2.68, 2.69, 2.71, 2.73, 2.78, 2.79], "Ti": [3.13, 3.16, 3.25, 3.32]}, "guest_Voronoi_volume_A3": 13.9, "largest_move_of_the_host_A": 0.12, "guest_Bader_charge_e": 0.11, "change_in_work_function_eV": 0.04, "segregation_energy_eV": 0.13}, "change_in_work_of_separation_eV_per_guest": {"r²SCAN": 0.22, "PBEsol": 0.28, "RPBE": 0.22}, "at_this_coverage": {"r²SCAN": {"J_m2": 0.03, "percent_of_the_clean_work": 0.6}}, "agreement": "The methods agree on the sign. In r²SCAN, PBEsol and RPBE it raises the work of separation of the interface. They span 0.06 eV, or 21% of the largest."}, "with_the_guest_on_the_face_of_the_other_material": {"form": "1.9 Å beyond the outermost plane of the face of TaN, with one Ti site left empty on the other face", "r²SCAN": {"site_without_the_guest": {"neighbours": "8 Si at a mean 2.73 Å and 2 Ti at a mean 3.09 Å"}, "guest_to_neighbours_A": {"Ta": [2.56, 2.57, 2.57]}, "largest_move_of_the_host_A": 1.36, "guest_Bader_charge_e": -0.64, "change_in_work_function_eV": -0.48, "segregation_energy_eV": 2.61}, "change_in_work_of_separation_eV_per_guest": {"r²SCAN": 2.7, "PBEsol": 3.71, "RPBE": 2.57}, "at_this_coverage": {"r²SCAN": {"J_m2": 0.31, "percent_of_the_clean_work": 7.4}}, "agreement": "The methods agree on the sign. In r²SCAN, PBEsol and RPBE it raises the work of this parting, which isn't the easiest. They span 1.14 eV, or 31% of the largest."}, "notes_on_the_results": {"doubts": ["In r²SCAN, on the faces, the cell without the guest is magnetic, which may be an artefact.", "The clean TiSi2 parts more easily within itself, so this isn't where the joint would break, and its own atoms may also gain by staying on the other face."]}}, "structure": {"about": "The lowest form at the interface, relaxed in r²SCAN, in Å, from the guest outwards. The interface is normal to z.", "cell": [[11.873, 4.132, 0.0], [2.315, 12.397, 0.0], [0.434, 0.321, 24.169]], "atoms": "W 0.00 0.00 0.00; Si -1.17 0.60 -2.10; Si 1.41 -0.77 -1.97; Si 0.02 2.59 -0.18; Si -2.24 -1.36 0.21; Si 2.35 1.17 0.24; Si -2.28 1.42 0.21; Ta 1.09 0.04 2.47; Si 0.48 -2.86 0.23; Ti -1.01 -2.14 -1.95; Ta -1.83 0.21 2.46; Ti 1.33 1.94 -2.11; Si 2.82 -1.43 0.24; Ta -0.63 -2.34 2.47; Ta -0.19 2.64 2.35; Si -3.38 -0.76 -2.03; N -0.30 0.97 3.90; Si -1.08 3.37 -2.14; Si 3.65 0.60 -2.00; Ta 2.28 -2.62 2.47; Si 1.35 -3.56 -2.04; N 0.93 -1.64 3.93; Si -1.01 -0.78 -4.18; Ta 2.74 2.43 2.48; Si 1.28 0.55 -4.22; Ti -3.47 1.97 -2.03; Ti -2.07 -4.00 0.07; Ti 2.28 3.92 0.04; Ti -2.24 4.04 0.04; N -1.95 -1.42 3.96; Ta 3.92 -0.22 2.48; Ti -4.68 -0.27 0.07; Ta -3.42 -2.14 2.45; Ti 3.71 -2.13 -2.11; N 2.57 0.76 3.95; Ti -1.07 1.97 -4.24; Ta -3.07 2.84 2.49; Ti 1.34 -2.14 -4.17; Ti 2.69 -4.13 0.02; Ti 5.05 -0.10 0.03; N -3.16 1.18 3.97; Si -4.60 2.57 0.27; Si 1.25 4.71 -2.11; N 1.32 3.36 3.90; Si -3.44 -3.55 -1.99; Si -0.94 -4.89 -2.02; Ta -4.69 0.49 2.59; Si 3.67 3.41 -2.03; Si 4.58 2.86 0.27; Si -4.55 -2.92 0.22; Ta 1.07 0.02 5.37; Si -3.50 0.56 -4.19; N -1.56 3.57 3.92; Ta 0.70 -4.92 2.44; Si 1.34 3.37 -4.20; Si -1.08 -3.53 -4.16; Si 0.07 5.60 0.31; Ta -1.80 0.24 5.37; N -0.67 -4.03 3.94; Si 3.75 -0.73 -4.20; N 3.82 -1.88 3.91; Ti -3.43 -2.16 -4.17; Ta 1.46 5.05 2.48; Ta -2.18 -4.82 2.57; Ti 3.69 1.98 -4.16; Ta -0.55 -2.37 5.38; Ta -0.18 2.63 5.35; Ta -1.47 5.24 2.51; N 2.22 -4.26 3.94; N -4.79 -1.21 3.97; Si -3.42 3.33 -4.22; Ta 2.33 -2.59 5.37; Si -1.10 4.75 -4.20; Ta 2.69 2.41 5.38; Si 0.18 1.29 -6.36; Ti -5.83 -2.15 -1.92; Si 0.11 -1.46 -6.35; Ta 5.64 2.16 2.48; N -3.54 -3.82 3.96; N 4.23 3.12 3.95; Si 1.38 -4.89 -4.20; Si 3.71 -3.54 -4.21; Ta 3.95 -0.20 5.38; Ti -2.24 -0.09 -6.34; N 5.44 0.51 3.94; Ta -3.43 -2.16 5.39; Ta -3.07 2.85 5.37; Ti 2.53 -0.09 -6.35; Ta 4.33 4.75 2.45; N -0.31 0.97 6.82; Si 2.46 6.60 0.11; N -4.46 3.79 3.92; N 0.96 -1.65 6.82; Ta -4.69 0.46 5.40; Ta -5.03 -4.51 2.45; Si -3.35 -4.88 -4.14; N -1.93 -1.43 6.83; Si -2.17 -2.81 -6.31; Si 2.47 2.62 -6.30; Si -2.31 2.63 -6.36; Si 3.65 4.72 -4.19; Si -4.55 -5.72 0.24; N 2.57 0.75 6.83; Si 2.56 -2.82 -6.30; Ta 0.72 -4.99 5.38; Ti -3.37 -6.29 -2.00; Ti 3.68 6.12 -2.08; Si 4.92 5.61 0.11; Ti 0.10 4.04 -6.30; Ta 1.43 5.02 5.38; Ta -2.16 -4.77 5.40; Ti 1.30 6.14 -4.18; N 2.94 5.76 3.93; Ti 0.16 -4.19 -6.30; N -3.18 1.18 6.83; Ta -1.46 5.24 5.38; N 1.31 3.36 6.83; Si -5.70 -4.93 -2.08; N -1.57 3.57 6.82; Si 5.98 4.71 -2.02; N -2.27 -6.46 3.98; Si -4.59 1.28 -6.36; N -0.66 -4.05 6.83; Si -5.84 -3.52 -4.14; Si -4.65 -1.46 -6.33; N 3.83 -1.87 6.82; Ta 5.57 2.19 5.39; Si 4.93 1.34 -6.28; Si 6.10 3.35 -4.15; Si 4.87 -1.48 -6.31; Ta 1.07 0.02 8.27; N 2.22 -4.26 6.83; Ta 4.30 4.80 5.39; N -4.81 -1.22 6.84; Ta -1.81 0.24 8.27; Ti 0.17 -0.08 -8.58; N -3.55 -3.83 6.84; N 4.19 3.14 6.84; Ta -0.54 -2.38 8.27; Ta -5.05 -4.55 5.38; Ta -0.19 2.64 8.27; Si 2.50 5.43 -6.29; Si -2.25 -5.58 -6.28; N 5.45 0.52 6.84; Ti -4.65 4.02 -6.33; Ti -4.59 -4.21 -6.26; Si 0.04 2.69 -8.43; Si -2.22 1.31 -8.50; Si -2.26 -1.49 -8.50; N 5.78 5.53 3.98; Si 0.24 -2.83 -8.48; Ti 4.87 4.04 -6.32; Si 2.53 -1.50 -8.48; N -5.17 -6.21 3.92; N -4.46 3.80 6.82; Ta 2.34 -2.59 8.28; Si 2.55 1.29 -8.52; Ta 2.69 2.42 8.29; Ta 3.94 -0.20 8.29; Ta -3.43 -2.16 8.29; Ta -3.07 2.85 8.26; N 2.93 5.74 6.84; Ti -5.76 -6.28 -4.21; Ta -4.68 0.45 8.29; Ti 6.05 6.08 -4.20; Ta 5.88 7.15 2.47; Ti 2.50 4.02 -8.40; N -2.27 -6.44 6.84; Ti -2.29 4.04 -8.50; Ta 0.73 -4.99 8.29; Ti 4.89 -0.06 -8.39; Ti -2.20 -4.21 -8.48; Si -6.84 -6.93 -0.20; Ti 2.54 -4.22 -8.42; N -0.32 0.97 9.70; Ti -4.65 -0.09 -8.57; Ta -2.16 -4.77 8.29; Ta 1.43 5.02 8.31; Si -5.74 -7.71 -2.15; N 0.95 -1.64 9.71; Si 6.10 7.51 -2.11; Ta -1.46 5.24 8.28; Ta -6.66 -6.95 2.35; Si -4.52 -2.85 -8.40; Si 0.09 5.46 -8.37; N -1.93 -1.43 9.71; Si -4.72 2.65 -8.49; N 2.55 0.75 9.72; Si 0.11 -5.61 -8.38; Si 4.84 2.67 -8.49; Ta 5.57 2.19 8.29; N -3.17 1.19 9.69; N 1.31 3.36 9.75; N -1.54 3.58 9.68; Si 4.83 6.79 -6.31; Si -4.56 -6.99 -6.31; Ta 4.31 4.80 8.29; N -0.66 -4.07 9.69; N 5.80 5.53 6.84; N -5.16 -6.21 6.83; N 3.83 -1.87 9.72; Ta -5.05 -4.55 8.31; Ta 5.92 7.20 5.38; Ti -0.91 -1.95 -10.58; Ti 1.17 2.03 -10.54; Si -1.10 0.70 -10.73; N 2.24 -4.25 9.74; Si 1.67 -0.83 -10.75; N -4.81 -1.23 9.73; Ta -6.66 -6.94 5.35; N 4.19 3.16 9.71; N -3.56 -3.82 9.75; Si -4.56 -5.62 -8.36; Si 4.85 5.46 -8.47; N 5.44 0.51 9.76; Ta 0.98 0.05 11.18; Si -3.36 -0.87 -10.72; Ti -3.56 1.78 -10.58; N -4.47 3.79 9.69; Si 1.32 -3.73 -10.61; Ta -1.81 0.24 11.20; Si -1.12 3.50 -10.76; Ta -0.56 -2.43 11.09; Si 1.18 4.68 -10.32; Ti 3.88 -2.07 -10.54; Si 3.96 0.67 -10.74; Ta -0.21 2.61 11.19; N 2.93 5.75 9.76; Ta 2.31 -2.53 11.23; Si 3.52 3.23 -10.75; Ta 2.72 2.43 11.18; Si -3.36 -3.65 -10.73; Si -1.07 -4.76 -10.79; Ta -3.06 2.89 11.08; Ta 3.88 -0.22 11.20; N -2.26 -6.44 9.74; Ta -3.41 -2.12 11.22; Ta -4.61 0.43 11.18; Ti -5.65 -2.16 -10.51; Ta 0.76 -4.95 11.19; Ta -2.17 -4.77 11.16; Ta -1.45 5.24 11.15; Ta 1.43 5.02 11.31; Ta 5.92 7.20 8.28; Ti 3.46 5.99 -10.53; N 5.84 5.51 9.72; Ta 5.18 -2.85 11.18; N -5.17 -6.21 9.74; Ta 5.54 2.17 11.18; Ta -6.66 -6.94 8.27; Si -5.67 -4.85 -10.31; Ti -3.40 -6.28 -10.54; Si -6.90 -6.95 -8.41; Ta 4.36 4.82 11.19; Si 5.72 4.89 -10.77; Ta -5.05 -4.55 11.31; Si 6.07 7.66 -10.60; Si -5.74 -7.80 -10.79; Ta 5.96 7.14 11.22"}, "notes_on_the_results": {"doubts": ["In r²SCAN, at the interface, the cell without the guest is magnetic, which may be an artefact."]}, "run_times": ["relaxations with the learned potential PET-MAD, which propose the guest's sites, 3 runs (96 to 259 atoms): 41 to 581 s each on 16 vCPUs (Intel Xeon).", "r²SCAN relaxation, 2 runs (96 atoms): 71 to 97 s each on 8 vCPUs (AMD EPYC, AMD EPYC 9755).", "r²SCAN single point, with a search for lower electronic states, in the DFT code, 2 runs (96 atoms): 318 to 465 s each on 8 vCPUs (AMD EPYC, AMD EPYC 9755).", "PBEsol stresses of the perfect crystal, for its lattice, in the DFT code (6 atoms): 76 s on 16 vCPUs (AMD EPYC).", "PBEsol single point, with a search for lower electronic states, in the DFT code, 2 runs (96 atoms): 182 to 272 s each on 8 vCPUs (AMD EPYC, AMD EPYC 9755).", "RPBE stresses of the perfect crystal, for its lattice, in the DFT code (6 atoms): 59 s on 16 vCPUs (AMD EPYC).", "RPBE single point, with a search for lower electronic states, in the DFT code, 2 runs (96 atoms): 148 to 296 s each on 8 vCPUs (AMD EPYC, AMD EPYC 9755).", "r²SCAN relaxation, 2 runs (259 atoms): 25 to 37 s each on one H200.", "r²SCAN relaxation, 11 runs (259 atoms): 594 to 1,366 s each on 16 vCPUs (AMD EPYC, AMD EPYC 9755).", "r²SCAN relaxation, 18 runs (259 atoms): 24 to 54 s each on one H100.", "r²SCAN single point, with a search for lower electronic states, in the DFT code, 2 runs (259 atoms): 188 to 469 s each on one H200.", "r²SCAN single point, with a search for lower electronic states, in the DFT code, 10 runs (259 atoms): 163 to 574 s each on one H100.", "PBEsol single point, with a search for lower electronic states, in the DFT code, 4 runs (259 atoms): 73 to 104 s each on one H100.", "PBEsol single point, with a search for lower electronic states, in the DFT code, 2 runs (259 atoms): 68 to 94 s each on one H200.", "RPBE single point, with a search for lower electronic states, in the DFT code, 4 runs (259 atoms): 96 to 161 s each on one H100.", "RPBE single point, with a search for lower electronic states, in the DFT code, 2 runs (259 atoms): 87 to 153 s each on one H200."]}